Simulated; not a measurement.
{"formula": "Rh2Si", "space_group": "Pnma", "property": "band gap", "method": {"name": "HSE06, without phonons or spin–orbit coupling", "program": "dft", "known_error": "In our tests HSE06 closed several narrow gaps, of up to 0.3 eV, and an optical one of 0.75 eV. A zero can also be false where the real crystal has a lower symmetry."}, "values": {"band_gap_eV": 0.0}, "structure": {"cell": {"a": 5.456, "b": 3.922, "c": 7.363}, "sites": [["Rh", "4c", 0.0269, 0.25, 0.1962], ["Rh", "4c", 0.1588, 0.25, 0.5698], ["Si", "4c", 0.2233, 0.25, 0.8935]], "relaxed_in": "r²SCAN", "starting_structure": "a calculated one from the Materials Project"}, "ground_state": {"method": "r²SCAN", "program": "dft", "energy_above_hull_meV_per_atom": 0, "band_gap_eV": 0.0, "magnetic_order": "none"}, "run_times": {"this_property": ["HSE06 single point with band energies (12 atoms, 108 k-points, bands at 10 k-points): 3.1 min on 16 vCPUs (AMD EPYC)."]}}